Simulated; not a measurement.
{"formula": "CuVO3", "space_group": "R-3", "property": "point defect", "of": {"defect": "N on O's site"}, "method": {"name": "r²SCAN supercell at one k-point, searched from several starting structures in PBEsol, corrected for its size, and set against HSE06's band edges", "program": "VASP 6.6.1, with our DFT code for the band edges and the permittivity, and pydefect 0.10.1 for the correction", "known_error": "Twenty-four acceptors' levels were 0.26 eV from measured ones on average, and mostly too deep; formation energies were 0.5 eV off for Schottky and Frenkel pairs, nearly all in halides, and a like calculation of neutral oxygen vacancies was 0.8 eV off."}, "notes": ["Charges from +1 to −1 were calculated, in a supercell of 80 atoms whose images lie 9.9 Å apart. There, at one mean-value k-point, away from Γ, VASP relaxed seven defect structures with PBEsol, and then, with r²SCAN, the best at each charge that the defect held. A relaxation stops, often at its first step in the second functional, once it is predicted to gain under 4 meV more in the first or 8 meV in the second, and that gain is counted. One that runs out of steps may have up to 50 meV left. The size correction (after Kumagai and Oba) uses a static permittivity of 17 to 46 by axis.", "N₂ and O₂ are taken as no richer than at 1000 K and 1 bar, and all else is at 0 K.", "Only the nearest neighbours are listed, so longer bonds may be left out.", "The remaining notes are on the crystal's structure and ground state.", "r²SCAN puts Cu's and Ag's filled d levels too high, so such a compound's gap is typically 0.8 to 1.5 eV too narrow, and can close."], "values": {"host_band_gap_eV": 1.45, "stable_charges": [0, -1], "transition_levels": [{"charges": "0/-1", "above_valence_band_eV": 0.14, "below_conduction_band_eV": 1.32}], "formation_energy_with_fermi_level_at_valence_band_top_eV": {"0": 3.2, "-1": 3.33}, "formation_energy_with_fermi_level_in_mid_gap_eV": 2.61, "growth_for_these_energies": {"favours_the_defect": "most", "chemical_potentials_from_elements_at_0_K_eV": {"N": -1.03, "O": -1.66}, "in_equilibrium_with": ["elemental Cu", "N₂ gas at 1000 K and 1 bar", "solid V₆O₁₃ from the Materials Project"]}, "unpaired_electrons": {"0": 1, "-1": 0}}, "structure": {"cell": {"a": 4.929, "c": 14.059}, "sites": [["Cu", "6c", 0, 0, 0.1415], ["V", "6c", 0, 0, 0.3552], ["O", "18f", 0.0078, 0.37, 0.9237]], "relaxed_in": "r²SCAN", "starting_structure": "a calculated one from the Materials Project"}, "ground_state": {"method": "r²SCAN", "program": "our DFT code", "energy_above_hull_meV_per_atom": 0, "magnetic_order": "none"}, "notes_on_the_results": {"notes": ["Aligned by the mean electrostatic potential, HSE06's valence-band top lies 0.66 eV below r²SCAN's, and its conduction-band bottom 0.09 eV above r²SCAN's, whose gap is 0.71 eV with the supercell's settings. Unless it is said below, a deep level stays put while those edges move, so its depth changes by that edge's shift.", "At a charge of 0 the hole has a wide orbital made of the band's own states, so that hole's energy is counted from the valence-band top, and moves with it from r²SCAN to HSE06.", "At a charge of −1, it has 2 V at 1.75 to 1.98 Å and 2 Cu at 1.93 to 2.02 Å, where O had 2 V at 1.77 to 2.07 Å and 1 Cu at 2.02 Å. At a charge of 0, with one unpaired electron, it has 2 V at 1.77 to 1.98 Å and 2 Cu at 1.93 to 2.02 Å, where O had 2 V at 1.77 to 2.07 Å and 1 Cu at 2.02 Å."]}, "run_times": {"this_property": ["Our DFT code, r²SCAN single point (10 atoms, 98 k-points): 5 s on 4 vCPUs (AMD EPYC).", "Our DFT code, HSE06 single point with band energies (10 atoms, 196 k-points, bands at 6 k-points): 85 s on 16 vCPUs (AMD EPYC).", "Our DFT code, r²SCAN single point with band energies (10 atoms, 200 k-points, bands at 4 k-points): 5 s on 4 vCPUs (AMD EPYC).", "Our DFT code, r²SCAN DFPT Γ-point phonons, permittivity and Born charges with their ground state (10 atoms, 432 k-points, further k-points of its own for the field's response): 3.4 min on 4 vCPUs (Intel Xeon Platinum 8259CL).", "pydefect, finite-size charge corrections, 5 runs: 2 to 4 s each on 4 vCPUs (AMD EPYC), summing to 14 s.", "Its runs, timed or not, include those on the perfect crystal, and any on an element, but not those behind its hull of competing phases."]}}